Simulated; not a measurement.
{"formula": "La4MgZn2", "space_group": "R-3m", "property": "plasma frequency and Fermi velocity", "method": {"name": "r²SCAN", "program": "The DFT code and BoltzTraP2 26.3.1", "known_error": "In our tests on 28 metals, its plasma frequencies missed the measured ones by 13% in the median and were mostly too high, most of all in the magnets Fe and FeSn, at 1.7 and 2.6 times the measured."}, "notes": ["BoltzTraP2 interpolated the bands from 2128 irreducible k-points. The sums over the Fermi surface are at 300 K, without spin–orbit coupling. The plasma frequency is Drude's, unscreened. All electrons are taken to have one mean free path λ, which isn't calculated. Correlations that make electrons heavier are left out.", "These are the figures of the magnetic order that is given, and can change much with that order."], "caution": "The crystal's structure or ground state is in some doubt; see the notes after the results.", "values": {"plasma_frequency_eV": 2.54, "rms_fermi_velocity_1e5_m_per_s": 2.72, "resistivity_times_mean_free_path_1e-16_ohm_m2": 22.2, "lowest_plasma_frequency_eV": 2.37, "highest_plasma_frequency_eV": 2.62, "resistivity_times_mean_free_path_along_best_axis_1e-16_ohm_m2": 20.8, "resistivity_times_mean_free_path_along_worst_axis_1e-16_ohm_m2": 25.5, "spin_polarisation_of_current_percent": 2}, "structure": {"cell": {"a": 5.306, "c": 25.51}, "sites": [["La", "6c", 0, 0, 0.1344], ["La", "6c", 0, 0, 0.3876], ["Mg", "3a", 0, 0, 0], ["Zn", "6c", 0, 0, 0.2604]], "relaxed_in": "r²SCAN", "starting_structure": "a calculated one from the Alexandria database"}, "ground_state": {"method": "r²SCAN", "program": "dft", "energy_above_hull_meV_per_atom": 76, "magnetic_order": "ferromagnetic", "kind_of_order_is_decided_in_this_method": false}, "notes_on_the_results": {"notes": ["The plasma frequency is 2.62 eV in the ab plane and 2.37 along c, with a root mean square of 2.54.", "The resistivity times λ is 20.8 × 10⁻¹⁶ Ω m² in the ab plane and 25.5 along c, with a harmonic mean of 22.2.", "The mean plasma frequency is 1.81 eV for the majority spin and 1.78 eV for the minority spin, which add in squares. In these sums the two spins have 0.49 and 0.50 states per eV and atom, with root-mean-square velocities of 2.76 and 2.68 × 10⁵ m/s. With one relaxation time, the current's spin polarisation is 2%, in favour of the majority spin.", "The remaining notes are on the crystal's structure and ground state.", "The magnetic order is undecided, since the lowest states are too close to rank with confidence. DFT often gives a metal weak moments that the real one lacks, so this one's may not be real."]}, "run_times": {"this_property": ["r²SCAN single point with band energies, 10 runs (7 atoms, 500 k-points, spin-polarised): from 15 s (bands at 132 k-points) to 80 s (bands at 1,064 k-points) on 16 vCPUs, summing to 6.2 min.", "BoltzTraP2, band interpolation and Boltzmann transport, 5 runs (7 atoms, 14 bands): from 6 s (132 irreducible k-points) to 39 s (2,128 irreducible k-points) on 4 vCPUs (AMD EPYC), summing to 68 s.", "Together these used 1.7 vCPU-hours."]}}